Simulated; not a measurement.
{"formula": "ZnInGaTe3S", "space_group": "P1", "property": "surface energy and band edges", "of": {"face": "(0 0 1)", "terminations": ["half a plane of Ga, with 2 Te at 1.37 Å beneath it as cut", "half a plane of Ga, with Te at 1.16 Å beneath it as cut"]}, "method": {"name": "r²SCAN+rVV10 on a slab, with HSE06 for the band edges that are marked so", "program": "dft", "known_error": "In our tests on ten faces, ionisation energies were on average 0.4 eV off in HSE06 and 0.8 in r²SCAN, and up to 1.1 and 1.7 too low (MgO), and seven faces' affinities 0.3 and 0.4 eV off on average, and up to 0.9 and 1.2; the surface energy is untested."}, "notes": ["The cut leaves half of one plane on each side, and a face that ends in a whole plane can have very different values.", "The cut breaks 4.2 Ga–Te (2.62 to 2.63 Å) and 1.4 Ga–S (2.31 Å) bonds per nm², for the two new faces together.", "The slab's two sides differ, so its energy and stress are their means, and any pair of numbers is in the order of the terminations.", "The slab is bare and stoichiometric. A learned potential (PET-OMat) chose its cut and starting positions, from which r²SCAN+rVV10 relaxed it, with its middle held. A reconstruction may have been missed.", "The remaining notes are on the crystal's structure and ground state.", "The gap in r²SCAN+rVV10 is typically 20 to 30% too narrow, by our tests.", "With spin–orbit coupling a gap in r²SCAN+rVV10 is usually too narrow, so it needn't be nearer the real one than the gap without."], "caution": "Some of these results are doubtful; see the notes after them.", "values": {"mean_surface_energy_J_per_m2": 0.63, "ionisation_energy_eV": [5.2, 5.82], "electron_affinity_eV": [3.72, 4.34], "ionisation_energy_hse06_eV": [5.39, 6.05], "electron_affinity_hse06_eV": [3.48, 4.14], "mean_tensile_surface_stress_averaged_over_directions_N_per_m": 0.6, "outer_atoms_move_out_from_slab_middle_A": [{"Ga": -0.06}, {"Ga": -1.05}]}, "structure": {"cell": {"a": 5.995, "b": 6.001, "c": 7.109, "alpha": 113.42, "beta": 114.85, "gamma": 91.76}, "sites": [["Zn", "1a", 0, 0, 0], ["In", "1a", 0.4643, 0.4659, 0.9935], ["Ga", "1a", 0.6971, 0.2379, 0.473], ["Te", "1a", 0.0894, 0.6189, 0.7099], ["Te", "1a", 0.581, 0.062, 0.7119], ["Te", "1a", 0.8795, 0.8778, 0.2706], ["S", "1a", 0.3517, 0.3422, 0.2478]], "relaxed_in": "r²SCAN+rVV10", "starting_structure": "a calculated one from the Open Quantum Materials Database", "slab": {"atoms": 56, "thickness_A": 23.0, "surface_cell": {"a": 6.0, "b": 11.99, "gamma": 88.2}}}, "ground_state": {"method": "r²SCAN+rVV10", "program": "dft", "energy_above_hull_meV_per_atom": 39, "magnetic_order": "none"}, "notes_on_the_results": {"notes": ["Relaxing forms new Te–Te bonds of 2.82 Å.", "It moves Ga atoms by up to 2.0 Å, so the values are of a face that has rearranged, and may no longer end as it was cut.", "The values leave out spin–orbit coupling, which takes the crystal's gap from 1.48 to 1.30 eV, and can move both band edges.", "Another cut of this face, which the learned potential puts about as low or lower, wasn't calculated to the end or failed a check."]}, "run_times": {"this_property": ["The learned potential PET-OMat, first guess at the structure, which DFT may not use (7 atoms): 13 s on 4 vCPUs (Intel Xeon).", "The learned potential PET-OMat, screening and relaxations of candidate slabs, 6 runs (at most 128 atoms): from 55 s (1 face) to 3.3 min (13 faces) on 16 vCPUs (AMD EPYC), summing to 9.3 min.", "r²SCAN+rVV10 single point, 36 runs: from 8 s (14 atoms, 40 k-points) to 3.8 min (56 atoms, 50 k-points, cell with vacuum) on 16 vCPUs (AMD EPYC), summing to 38 min.", "r²SCAN+rVV10 single point, 5 runs (7 atoms): from 10 s to 15 s (both of those: 60 k-points) on 4 vCPUs, summing to 61 s.", "r²SCAN+rVV10 relaxation in a fixed cell, 2 runs (6 k-points, cell with vacuum): 52 s (42 atoms, 7 steps) and 1.7 min (56 atoms, 9 steps) on 16 vCPUs (AMD EPYC).", "r²SCAN+rVV10 single point with band energies (56 atoms, 8 k-points, bands at 17 k-points, cell with vacuum): 1.9 min on 16 vCPUs (AMD EPYC).", "r²SCAN+rVV10 single point with band energies, 2 runs (7 atoms, bands at 1 k-point): 12 s (45 k-points) and 21 s (100 k-points) on 4 vCPUs (AMD EPYC).", "HSE06 single point with band energies (7 atoms, 100 k-points, bands at 4 k-points): 26 s on 16 vCPUs (AMD EPYC).", "HSE06 single point (42 atoms, 4 k-points, cell with vacuum): 1.9 min on 16 vCPUs (AMD EPYC).", "Together these used 15 vCPU-hours.", "These runs were for 11 cuts of its faces together."]}}